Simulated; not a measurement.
{"formula": "CoRh3", "space_group": "P6_3/mmc", "property": "band gap", "method": {"name": "HSE06, without phonons or spin–orbit coupling", "program": "dft", "known_error": "In our tests HSE06 closed several narrow gaps, of up to 0.3 eV, and an optical one of 0.75 eV. A zero can also be false where the real crystal has a lower symmetry."}, "notes": ["The remaining notes are on the crystal's structure and ground state.", "r²SCAN puts the magnetic metals Cr, Fe and Co too low in energy beside many of their compounds, so one that has been made can seem unstable, most of all where that element is among its competing phases.", "r²SCAN can give a metal moments that are too large, or that the real one lacks, and can choose the wrong order."], "structure": {"cell": {"a": 5.334, "c": 4.294}, "sites": [["Co", "2c", "1/3", "2/3", 0.25], ["Rh", "6h", 0.8314, 0.6628, 0.25]], "relaxed_in": "r²SCAN", "starting_structure": "a calculated one from the Alexandria database"}, "values": {"band_gap_eV": 0.0}, "ground_state": {"method": "r²SCAN", "program": "dft", "energy_above_hull_meV_per_atom": 16, "band_gap_eV": 0.0, "magnetic_order": "ferromagnetic"}, "notes_on_the_results": {"notes": ["Neither spin has a gap at the Fermi level in HSE06.", "HSE06's result is from a start with a U on the d or f orbitals (but none in the result), which ends 17 meV per atom below the usual start, with no atom moved."]}, "run_times": {"this_property": ["HSE06 single point with band energies (8 atoms, 175 k-points, bands at 12 k-points, spin-polarised): 7.6 min on 16 vCPUs (Intel Xeon).", "HSE06 single point (8 atoms, 175 k-points, spin-polarised): 23 s on 16 vCPUs (Intel Xeon).", "HSE06 single point with band energies (8 atoms, 175 k-points, bands at 12 k-points, spin-polarised): 2.3 min on 16 vCPUs (Intel Xeon).", "Together these used 2.7 vCPU-hours."]}}